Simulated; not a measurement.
{"formula": "K2BaBe2F8", "space_group": "R-3m", "property": "Bader charges", "method": {"name": "r²SCAN, with Bader's analysis of the density", "program": "our DFT code", "known_error": "In our tests on over 100 crystals, our DFT code's and VASP's mean charges of an element differed by 0.01 e in the median, and by about 0.3 e at most, in perchlorates, where our DFT code's match a calculation with all the electrons."}, "notes": ["A Bader charge is not an oxidation state: in a salt it's usually smaller, and in an alloy it also counts how the atoms share the space.", "Our own script averages the atoms' charges, and gives any maximum of the density on a bond between two like atoms of a non-metal or metalloid to those atoms.", "The remaining notes are on the crystal's structure and ground state.", "The gap of a halide in r²SCAN is typically 25 to 35% too narrow, by our tests."], "structure": {"cell": {"a": 5.444, "c": 20.93}, "sites": [["K", "6c", 0, 0, 0.2033], ["Ba", "3a", 0, 0, 0], ["Be", "6c", 0, 0, 0.4079], ["F", "6c", 0, 0, 0.3332], ["F", "18h", 0.1551, 0.8449, 0.568]], "relaxed_in": "r²SCAN", "starting_structure": "a calculated one, made by putting other elements into a structure from the Materials Project or the Crystallography Open Database and relaxing it with the learned potential PET-OMat"}, "values": {"mean_charges_e": {"K": 0.9, "Ba": 1.75, "Be": 1.78, "F": -0.89}, "mean_basin_volumes_Å3": {"K": 17.6, "Ba": 23.3, "Be": 1.3, "F": 14.8}}, "ground_state": {"method": "r²SCAN", "program": "our DFT code", "energy_above_hull_meV_per_atom": 0, "magnetic_order": "none"}, "run_times": {"this_property": ["Our DFT code, r²SCAN single point with Bader charges (13 atoms, 245 k-points): 16 s on 4 vCPUs (Intel Xeon)."]}}